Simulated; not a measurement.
{"formula": "Ca5Ag4Au", "space_group": "P4/mmm", "property": "Mössbauer parameters", "of": {"nucleus": "197Au"}, "method": {"name": "r²SCAN", "program": "dft", "known_error": "In our tests on ten salts, and no alloy, its splittings missed the measured ones by 0.4 mm/s on average, and by as much where they were small."}, "notes": ["The parameters are for atoms at rest. They are calculated with harder PAW data than usual. Velocities are for the γ ray of 77.3 keV. The splitting has the sign of eQVzz, for the ground level's tabulated quadrupole moment Q of +547 mb (Stone, IAEA, INDC(NDS)-0833, 2021).", "Spin–orbit coupling is left out, which can move the gradients at and beside Au. In our tests it moved some heavy elements' by next to nothing, and Bi's in Bi₂Se₃ by over half.", "The line was fitted to shifts from −1.47 to +2.45 mm/s, so one outside that range may be further off."], "values": {"sites": {"Au": {"isomer_shift_mm_per_s": null}}}, "structure": {"cell": {"a": 3.672, "c": 18.323}, "sites": [["Ca", "1a", 0, 0, 0], ["Ca", "2g", 0, 0, 0.2016], ["Ca", "2g", 0, 0, 0.405], ["Ag", "2h", 0.5, 0.5, 0.1009], ["Ag", "2h", 0.5, 0.5, 0.3019], ["Au", "1d", 0.5, 0.5, 0.5]], "relaxed_in": "r²SCAN", "starting_structure": "a calculated one from the Alexandria database"}, "ground_state": {"method": "r²SCAN", "program": "dft", "energy_above_hull_meV_per_atom": 31, "magnetic_order": "none"}, "notes_on_the_results": {"notes": ["At Au the isomer shift comes out as +6.53 mm/s.", "At Au the calculation gives a quadrupole splitting of −0.02 mm/s, from Vzz = −0.23 along c and η = 0 (a coarser mesh of k-points changes it by 0.09 mm/s), with Vzz in 10²¹ V/m². The mesh changes the quadrupole splitting by more than its size, so it isn't given as a value.", "By Löwdin's projections, Au's d orbitals hold 9.70 electrons, and dxy + dx²−y² − (dxz + dyz)/2 − dz² is 0.00, with z along the axis of Vzz. These counts move charge from anions to cations, so they compare only between sites with like neighbours, and to about 0.03 electron. A positive imbalance makes Vzz more positive, but uneven p orbitals, which aren't counted, often outweigh it.", "The isomer shift is against a source in Pt, from the density at the nucleus by a straight line that is fitted to the measured shifts of 12 sites. It misses those by nearly a fifth of their range, so the shift isn't given as a value."]}, "run_times": {"this_property": ["r²SCAN single point with electric field gradients, 2 runs (10 atoms, 800 eV cutoff): 31 s (864 k-points) and 51 s (1,536 k-points) on 16 vCPUs (AMD EPYC).", "r²SCAN single point (10 atoms, 392 k-points): 39 s on 4 vCPUs (AMD EPYC).", "Together these used 24 vCPU-minutes."]}}